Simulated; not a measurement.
{"formula": "C7H14INaO6", "space_group": "C222_1", "property": "electric field gradients and quadrupole couplings", "method": {"name": "r²SCAN+rVV10", "program": "dft", "known_error": "In our tests on 74 crystals, 83 quadrupole couplings of various elements lay typically 10% from the measured ones, and within 25% four times in five, though small ones can be far off."}, "notes": ["The gradients are for atoms at rest. Vzz is the tensor's principal value of largest size. A coupling is the size of eQVzz/h, for the isotope's tabulated quadrupole moment Q (Stone, IAEA, INDC(NDS)-0833, 2021). A site's number counts its element's sites in the structure's order.", "Spin–orbit coupling is left out, which can move the gradients at and beside I. In our tests it moved some heavy elements' by next to nothing, and Bi's in Bi₂Se₃ by over half.", "Our tests had no ²H. Where water or a CH₃, NH₃ or NH₄ group turns, a measured coupling is an average, and can be far smaller.", "The remaining notes are on the crystal's structure and ground state.", "The gap in r²SCAN+rVV10 is typically 20 to 30% too narrow, by our tests.", "With spin–orbit coupling a gap in r²SCAN+rVV10 is usually too narrow, so it needn't be nearer the real one than the gap without."], "caution": "Some of these results are doubtful; see the notes after them.", "values": {"sites": {"Na": {"Vzz_1e21_V_per_m2": -0.57, "asymmetry": 0.99, "isotope": "23Na", "quadrupole_coupling_size_MHz": 1.45, "highest_NQR_line_MHz": 0.832}, "H1": {"Vzz_1e21_V_per_m2": 3.66, "asymmetry": 0.15, "isotope": "2H", "quadrupole_coupling_size_MHz": 0.253, "highest_NQR_line_MHz": 0.199}, "H2": {"Vzz_1e21_V_per_m2": 2.58, "asymmetry": 0.06, "isotope": "2H", "quadrupole_coupling_size_MHz": 0.178, "highest_NQR_line_MHz": 0.136}, "H3": {"Vzz_1e21_V_per_m2": 3.76, "asymmetry": 0.16, "isotope": "2H", "quadrupole_coupling_size_MHz": 0.26, "highest_NQR_line_MHz": 0.205}, "H4": {"Vzz_1e21_V_per_m2": 2.55, "asymmetry": 0.05, "isotope": "2H", "quadrupole_coupling_size_MHz": 0.176, "highest_NQR_line_MHz": 0.134}, "H5": {"Vzz_1e21_V_per_m2": 2.58, "asymmetry": 0.06, "isotope": "2H", "quadrupole_coupling_size_MHz": 0.179, "highest_NQR_line_MHz": 0.137}, "H6": {"Vzz_1e21_V_per_m2": 2.59, "asymmetry": 0.07, "isotope": "2H", "quadrupole_coupling_size_MHz": 0.179, "highest_NQR_line_MHz": 0.137}, "H7": {"Vzz_1e21_V_per_m2": 2.68, "asymmetry": 0.08, "isotope": "2H", "quadrupole_coupling_size_MHz": 0.185, "highest_NQR_line_MHz": 0.143}, "C1": {"Vzz_1e21_V_per_m2": -4.45, "asymmetry": 0.8}, "C2": {"Vzz_1e21_V_per_m2": 3.58, "asymmetry": 0.14}, "C3": {"Vzz_1e21_V_per_m2": 4.02, "asymmetry": 0.21}, "C4": {"Vzz_1e21_V_per_m2": 3.85, "asymmetry": 0.27}, "O1": {"Vzz_1e21_V_per_m2": -16.9, "asymmetry": 0.89, "isotope": "17O", "quadrupole_coupling_size_MHz": 10.5, "highest_NQR_line_MHz": 2.82}, "O2": {"Vzz_1e21_V_per_m2": -16.9, "asymmetry": 0.91, "isotope": "17O", "quadrupole_coupling_size_MHz": 10.4, "highest_NQR_line_MHz": 2.8}, "O3": {"Vzz_1e21_V_per_m2": 17.7, "asymmetry": 0.99, "isotope": "17O", "quadrupole_coupling_size_MHz": 11.0, "highest_NQR_line_MHz": 2.9}, "I": {"Vzz_1e21_V_per_m2": -8.03, "asymmetry": 0.53, "Vzz_axis": "at 74° to the line to its nearest atom, an H", "isotope": "127I", "quadrupole_coupling_size_MHz": 134, "highest_NQR_line_MHz": 38.2}}}, "structure": {"cell": {"a": 6.847, "b": 11.26, "c": 15.3}, "sites": [["Na", "4b", 0, 0.2142, 0.25], ["H", "8c", -0.0127, 0.0351, 0.1209], ["H", "8c", 0.0298, 0.1918, 0.6298], ["H", "8c", 0.0421, 0.3878, 0.1011], ["H", "8c", 0.0582, 0.3921, 0.6968], ["H", "8c", 0.2214, 0.0528, 0.7408], ["H", "8c", 0.2308, 0.2566, 0.4436], ["H", "8c", 0.2405, 0.0862, 0.9465], ["C", "4b", 0, 0.6626, 0.25], ["C", "8c", 0.0885, 0.0594, 0.7806], ["C", "8c", 0.1078, 0.1719, 0.8365], ["C", "8c", 0.2316, 0.3376, 0.4039], ["O", "8c", 0.0507, 0.3512, 0.3589], ["O", "8c", 0.0848, 0.0453, 0.167], ["O", "8c", 0.1584, 0.2674, 0.7782], ["I", "4a", 0.7477, 0, 0]], "relaxed_in": "r²SCAN+rVV10", "starting_structure": "a measured one from the Crystallography Open Database"}, "ground_state": {"method": "r²SCAN+rVV10", "program": "dft", "energy_above_hull_meV_per_atom": 199, "magnetic_order": "none"}, "notes_on_the_results": {"notes": ["By Löwdin's projections, I's p orbital along the axis of Vzz holds 1.91 electrons, and the two across it 1.85 each on average. These counts move charge from anions to cations, so they compare only between sites with like neighbours, and to about 0.03 electron. In our tests an imbalance of under 0.2 electron followed the gradient poorly.", "Where the asymmetry is near 1, Vzz's sign and axis say little."]}, "run_times": {"this_property": ["r²SCAN+rVV10 single point with electric field gradients (58 atoms, 72 k-points): 35 s on 16 vCPUs (AMD EPYC).", "r²SCAN+rVV10 single point (58 atoms, 72 k-points): 44 s on 16 vCPUs (AMD EPYC).", "Together these used 21 vCPU-minutes."]}}